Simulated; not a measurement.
{"property": "adsorption energy", "adsorbate": "pyridine", "adsorbate_name": "pyridine", "adsorbate_formula": "C5H5N", "surface": "bare Mo(110)", "series": ["Adsorption of aromatic rings on bare Mo(110), changing the ring", "Adsorption of pyridine on the close-packed faces of bare metals, changing the metal", "Adsorption of pyridine on the metals, nitrides and oxides that meet in selective deposition, changing the surface"], "definition": "The energy of the slab with one adsorbate, less those of the relaxed clean slab and the free adsorbate, so that a negative one means binding. It has no zero-point, thermal or spin–orbit term.", "method": "Plane-wave PAW DFT, with a dipole correction and Gaussian smearing of 0.2 eV, extrapolated to none. r²SCAN+rVV10 relaxed the slabs at a cutoff of 570 eV with a Γ-centred 3×3 mesh. rev-vdW-DF2 and vdW-DF2 each relaxed the lowest structure and its references again, with no search of its own (so a looser form may be lower in it) and with the slab scaled to its own lattice, at 510 eV (570 for vdW-DF2). The free adsorbate is in a box, at Γ with 0.01 eV of smearing, relaxed from a conformer that the learned potential OrbMol chose. The DFT code's cutoffs are the middle of a smooth edge, and its single points have its search for lower electronic states. The slab's runs have no spin.", "slab": "The slab was cut from the bulk crystal, with 4 atomic layers. The lowest 2 are held at the bulk's places. Its cell has 64 Mo, and one adsorbate on one side, which is 0.89 per nm².", "search": "The learned potential PET-MAD with D3 and another learned potential proposed poses from 240 starts and 64 further moves. DFT took a few steps in 10 trials, and went on to relax 3. The search was for the whole molecule, and didn't look for its reactions, whose products may lie much lower. Starts were put in contact, so a barrier may lie between the gas and a structure here.", "known_errors": "Against 16 measured energies of NH₃ and small organic molecules on Cu, Ag, Au and Pt, r²SCAN+rVV10 failed our check. It missed them by 0.22 eV on average (31% of their mean), always binding too strongly, and changes between like cases by 0.22 eV (42%). The other methods' errors in the energies were 11% in rev-vdW-DF2, 34% in vdW-DF2 and 55% in RPBE (4 cases). Against the RPA on its own structures, on Cu, Ru, Mo and TiN, r²SCAN+rVV10 bound molecules more strongly by 0.42 eV on average (44%, in 38 cases), and atoms and radicals by 0.45 eV (12%, in 17). rev-vdW-DF2 did so by 21% and 13%. In 70 random cases, two searches that were at least as thorough as this one differed by over 0.05 eV in five (by up to 1.2 eV, or about 50%), and in a sixth only one of them found a minimum with the molecule whole. So a lower structure is missed in a few per cent or more. In 25 cases, 1.3 to 2 times the area moved the energy by 0.02 eV on average (1%), and 0.19 at most. On ten metallic faces two more held layers moved CO's and O's energies by 0.06 eV on average (2%), and by 0.13 at most.", "adsorption_energy_eV": {"r²SCAN+rVV10": -3.17, "rev-vdW-DF2": -2.86, "vdW-DF2": -1.2}, "agreement": "The 3 functionals agree on the sign. They span 1.97 eV, or 62% of r²SCAN+rVV10's value.", "log10_of_the_desorption_rate_per_s": {"about": "Only an estimate, which takes the binding energy for the barrier. Its prefactor of 1e16 per second is assumed, and could be off by two or three powers of ten. Each 0.1 eV of error in the energy is about another, and r²SCAN+rVV10 mostly binds too strongly, so the true rate is probably higher, and may lie outside the range. A reaction may come first.", "150 °C": {"r²SCAN+rVV10": -22, "range_over_the_functionals": [-22, 2]}, "300 °C": {"r²SCAN+rVV10": -12, "range_over_the_functionals": [-12, 5]}}, "in_r²SCAN+rVV10": {"geometry": {"about": "A bond here is a distance within 0.4 Å of the sum of two covalent radii, or 0.3 Å with H.", "binding": "Its N is bonded to 1 Mo of the surface; 3 of its C are each bonded to 1 Mo of the surface; 1 of its C is bonded to 2 Mo of the surface.", "bonds_to_the_surface": {"adsorbate N (which had bonds to 2 C) to surface Mo": {"ang": [2.08], "bond_index_ICOBI": [0.51]}, "adsorbate C (which had bonds to 2 C and 1 H) to surface Mo": {"ang": [2.2, 2.2, 2.53], "bond_index_ICOBI": [0.46, 0.43, 0.21]}, "adsorbate C (which had bonds to 1 C, 1 H and 1 N) to surface Mo": {"ang": [2.45, 2.54], "bond_index_ICOBI": [0.24, 0.19]}}, "height_of_its_lowest_C_over_the_outermost_Mo_ang": 1.92, "its_most_changed_bonds_free_and_adsorbed_ang": {"C–N": [[1.334, 1.408], [1.334, 1.378]], "C–C": [[1.388, 1.452], [1.389, 1.452], [1.389, 1.444], [1.388, 1.431]], "C–H": [[1.086, 1.112], [1.083, 1.089], [1.086, 1.09], [1.083, 1.082]]}, "largest_move_in_the_slab_but_for_H_ang": {"Mo": 0.15}, "shortest_distance_to_its_periodic_images_ang": 6.64}, "parts_of_the_energy_eV": {"straining_the_slab": 0.26, "straining_the_adsorbate": 1.47, "joining_the_two_in_those_shapes": -4.9}, "rVV10's_term_within_the_whole_eV": -0.63, "bader_charges_e": {"net_on_the_adsorbate's_atoms": -1.15, "at_its_closest_bonds_before_and_after": {"adsorbate N (which had bonds to 2 C)": [-1.24, -1.17], "adsorbate C (which had bonds to 2 C and 1 H)": [-0.02, -0.2], "adsorbate C (which had bonds to 1 C, 1 H and 1 N)": [0.58, 0.11], "surface Mo": [-0.07, 0.38]}}, "dipole_of_the_free_adsorbate_debye": 2.27, "work_function_clean_and_covered_eV": [4.74, 4.14], "d_band_centre_of_the_clean_site_from_the_fermi_level_eV": {"Mo": -0.22}, "other_relaxed_structures": [{"binding": "Its N is bonded to 1 Mo of the surface; 5 of its C are each bonded to 1 Mo of the surface.", "closest_bonds": ["adsorbate N (which had bonds to 2 C) to surface Mo, 2.04 Å", "adsorbate C (which had bonds to 2 C and 1 H) to surface Mo, 2.22 Å"], "energy_from_the_same_zero_eV": -3.13}, {"binding": "5 of its C are each bonded to 1 Mo of the surface; its N is bonded to 3 Mo of the surface.", "closest_bonds": ["adsorbate C (which had bonds to 1 C, 1 H and 1 N) to surface Mo, 2.19 Å", "adsorbate C (which had bonds to 1 C, 1 H and 1 N) to surface Mo, 2.19 Å"], "energy_from_the_same_zero_eV": -3.1}], "structure": {"about": "In Å, from the slab's nearest atom, with z along the outward normal.", "cell_ang": [[10.891, 0.0, 0.0], [-3.63, 10.268, 0.0], [0.0, 0.0, 28.0]], "adsorbate": ["C -0.58 -3.07 2.14", "C -1.75 -2.25 2.16", "C -1.56 -0.85 1.84", "N -0.32 -0.21 2.04", "C 0.79 -1.02 2.10", "C 0.73 -2.45 2.22", "H -0.67 -4.10 2.50", "H -2.66 -2.58 2.65", "H -2.41 -0.18 2.10", "H 1.70 -0.52 2.45", "H 1.53 -2.97 2.74"], "nearest_atoms_of_the_slab": ["Mo 0.00 0.00 0.00", "Mo 0.94 -2.61 0.04", "Mo -1.82 -2.58 -0.01", "Mo -2.79 0.02 -0.10", "Mo 2.72 -0.02 -0.10", "Mo -0.90 -5.16 -0.10", "Mo -4.56 -2.58 -0.11", "Mo -0.92 2.57 -0.11", "Mo 3.65 -2.59 -0.11", "Mo 1.83 -5.17 -0.12", "Mo -3.64 2.55 -0.10", "Mo -5.45 -0.01 -0.10", "Mo -3.64 -5.14 -0.12"]}}, "as_the_other_functionals_relaxed_it": {"rev-vdW-DF2": {"lattice_longer_by_percent": 0.1, "bond_from_its_N_to_Mo_ang": 2.09}, "vdW-DF2": {"lattice_longer_by_percent": 2.7, "binding": "Its N is bonded to 1 Mo of the surface; 2 of its C are each bonded to 1 Mo of the surface; 1 of its C is bonded to 2 Mo of the surface.", "bond_from_its_N_to_Mo_ang": 2.18}}, "orbital_levels_from_the_vacuum_eV": {"about": "An empty level within 1.2 eV of the vacuum is left out.", "r²SCAN+rVV10": {"free_adsorbate": {"highest_filled": -6.22, "lowest_empty": -1.66}}}, "runs_below": "They are those on the slab with its adsorbate, and any that ran out of memory. The references' had like inputs, and are left out with their warnings. The first steps were stopped after six on purpose, which the DFT code can call a failure.", "run_times": ["relaxations with a learned potential, and not DFT (75 atoms): 26 s on one shared H100.", "search for poses with the learned potential PET-MAD-S 1.6.0 and D3 (75 atoms): 491 s on 16 vCPUs (Intel Xeon).", "r²SCAN+rVV10 first steps from several poses in the DFT code, 3 runs (75 atoms): 598 to 1,817 s each on 8 vCPUs (AMD EPYC).", "r²SCAN+rVV10 relaxation, 2 runs (75 atoms): 235 to 483 s each on 8 vCPUs (AMD EPYC).", "run in the DFT code that needed more memory, 2 runs: 310 to 413 s each on 8 vCPUs (AMD EPYC).", "r²SCAN+rVV10 single point (75 atoms): 379 s on 16 vCPUs (AMD EPYC).", "r²SCAN+rVV10 single point, 2 runs (75 atoms): 294 to 435 s each on 8 vCPUs (AMD EPYC).", "rev-vdW-DF2 relaxation (75 atoms): 255 s on 8 vCPUs (AMD EPYC).", "rev-vdW-DF2 single point (75 atoms): 81 s on 8 vCPUs (AMD EPYC).", "vdW-DF2 relaxation (75 atoms): 408 s on 8 vCPUs (AMD EPYC).", "vdW-DF2 single point (75 atoms): 66 s on 16 vCPUs (AMD EPYC)."]}